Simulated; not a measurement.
{"formula": "Ba2NbO(PO4)2F", "space_group": "P2_1", "property": "Bader charges", "method": {"name": "r²SCAN, with Bader's analysis of the density", "program": "our DFT code", "known_error": "In our tests on over 100 crystals, our DFT code's and VASP's mean charges of an element differed by 0.01 e in the median, and by about 0.3 e at most, in perchlorates, where our DFT code's match a calculation with all the electrons."}, "notes": ["Sites are numbered by element in the order of the structure's list, and are given only where an element's atoms differ by 0.05 e or more.", "A Bader charge is not an oxidation state: in a salt it's usually smaller, and in an alloy it also counts how the atoms share the space.", "Our own script averages the atoms' charges, and gives any maximum of the density on a bond between two like atoms of a non-metal or metalloid to those atoms.", "The remaining notes are on the crystal's structure and ground state.", "In a wide-gap oxide of Ti, V, Nb, Ta, Mo or W, the gap in r²SCAN is typically 0 to 15% below the measured edge of absorption, by our tests."], "structure": {"cell": {"a": 7.099, "b": 7.197, "c": 9.028, "beta": 90.75}, "sites": [["Ba", "2a", 0.1694, 0, 0.0663], ["Ba", "2a", 0.1725, 0.2166, 0.5733], ["Nb", "2a", 0.4757, 0.3561, 0.2517], ["P", "2a", 0.3025, 0.7186, 0.4269], ["P", "2a", 0.3052, 0.5054, 0.9273], ["O", "2a", 0.1778, 0.5785, 0.5026], ["O", "2a", 0.1783, 0.642, 0.0049], ["O", "2a", 0.1885, 0.8758, 0.359], ["O", "2a", 0.1927, 0.3457, 0.8616], ["O", "2a", 0.2401, 0.2838, 0.2681], ["O", "2a", 0.4302, 0.6032, 0.8093], ["O", "2a", 0.4334, 0.6238, 0.3103], ["O", "2a", 0.4526, 0.8018, 0.5382], ["O", "2a", 0.4598, 0.4262, 0.0373], ["F", "2a", 0.2422, 0.9468, 0.7714]], "relaxed_in": "r²SCAN", "starting_structure": "a calculated one from the Materials Project"}, "values": {"mean_charges_e": {"Ba": 1.71, "Nb": 2.91, "P": 3.87, "O": -1.47, "F": -0.81}, "charges_of_unlike_sites_e": {"O1": -1.57, "O2": -1.57, "O3": -1.57, "O4": -1.57, "O5": -1.07, "O6": -1.48, "O7": -1.48, "O8": -1.48, "O9": -1.48}, "mean_basin_volumes_Å3": {"Ba": 24.9, "Nb": 9.0, "P": 2.9, "O": 16.5, "F": 16.0}}, "ground_state": {"method": "r²SCAN", "program": "our DFT code", "energy_above_hull_meV_per_atom": 0, "magnetic_order": "none"}, "run_times": {"this_property": ["Our DFT code, r²SCAN single point with Bader charges (30 atoms, 96 k-points): 35 s on 16 vCPUs (AMD EPYC)."]}}